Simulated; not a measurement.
{"formula": "Na7O2At3", "space_group": "I4/mmm", "property": "relaxed structure and formation energy", "method": {"name": "r²SCAN", "program": "our DFT code", "known_error": "On compounds other than oxides and halides in our tests, it missed measured formation enthalpies by 0.06 eV per atom and volumes by 1.6% on average."}, "notes": ["A learned potential took the relaxation's first steps, and DFT finished it. No distortion of lower symmetry was looked for, except any that an order of spins or orbitals brings, so the crystal may be unstable against one.", "The values with spin–orbit coupling rest on a further run, with no atom moved. All the others leave it out. In our tests on six compounds, our DFT code and VASP differed by 0.01 eV per atom on average in the coupling's effect on the formation energy.", "The hull is built from a list of measured and predicted phases of these elements, in the same method. Most of those were relaxed by a learned potential and then loosely by DFT, which in a few left the potential's cell as it was.", "A label such as Na1 counts that element's sites, in the structure's order.", "The formation energy is relative to bcc Na, O₂ molecules and solid At₂ (a calculated form, as the solid has never been made).", "Our list of phases has no other structure of this formula, so none was compared.", "Nearly all the compounds of At from which the hull is built are copies of like elements' compounds, so a missing competing phase is likelier than usual.", "Spin–orbit coupling, left out unless a result names it, is strong in At. In our r²SCAN tests it raised four astatides' formation energies by 0.2 eV per At atom, lowered KAtF₄'s by as much, and narrowed the astatides' gaps by up to 0.9 eV.", "Astatine has no stable isotope, so this crystal is radioactive.", "The gap in r²SCAN is typically 20 to 30% too narrow, by our tests.", "With spin–orbit coupling a gap in r²SCAN is usually too narrow, so it needn't be nearer the real one than the gap without."], "values": {"formation_energy_eV_per_atom": -1.335, "energy_above_hull_meV_per_atom": 4, "band_gap_eV": 2.25, "gap_is_direct": true, "least_direct_gap_eV": 2.25, "density_g_per_cm3": 4.73, "volume_Å3_per_atom": 24.05, "magnetic_order": "none", "formation_energy_with_spin_orbit_eV_per_atom": -1.275, "band_gap_with_spin_orbit_eV": 2.1, "least_direct_gap_with_spin_orbit_eV": 2.1, "dimensions_of_bonding": 3, "is_polar": false, "nearest_neighbours_Å": {"Na–O": 2.26, "Na–At": 3.34}, "neighbours": {"Na1": "2 O at 2.35 Å (180° apart) and 4 At at 3.34 Å [NaO₂At₄ octahedron]", "Na2": "1 O at 2.26 Å, 4 Na at 3.24 Å and 5 At (4 at 3.35 and 1 at 3.45 Å) [NaOAt₅ octahedron, angles 85 to 95°]", "Na3": "2 O at 2.36 Å (178° apart), 8 Na (2 at 3.24, 4 at 3.34 and 2 at 3.36 Å) and 4 At (2 at 3.36 and 2 at 3.45 Å) [NaO₂At₄ octahedron]", "O": "6 Na (1 at 2.26, 1 at 2.35 and 4 at 2.36 Å)", "At1": "12 Na (4 at 3.34 and 8 at 3.36 Å)", "At2": "9 Na (4 at 3.35 and 5 at 3.45 Å)"}, "lowest_mixture_of_other_formulas": [{"formula": "Na4OAt2", "space_group": "I4/mmm", "share_of_atoms": 0.875, "formation_energy_eV_per_atom": -1.336, "structure_is_by_analogy": true}, {"formula": "Na2O", "space_group": "Fm-3m", "share_of_atoms": 0.125, "formation_energy_eV_per_atom": -1.356, "structure_is_from": "the Materials Project"}], "energy_above_that_mixture_meV_per_atom": 4}, "structure": {"cell": {"a": 4.719, "c": 25.92}, "sites": [["Na", "2a", 0, 0, 0], ["Na", "4e", 0, 0, 0.178], ["Na", "8g", 0, 0.5, 0.0921], ["O", "4e", 0, 0, 0.0907], ["At", "2b", 0, 0, 0.5], ["At", "4e", 0, 0, 0.3111]], "relaxed_in": "r²SCAN", "before_relaxation": {"source": "a guess, made by putting other elements into another crystal's structure, with its cell estimated from like compounds, by learned potentials and a fit to DFT's volumes", "space_group": "I4/mmm", "cell": {"a": 4.74, "c": 26.064}, "sites": [["Na", "2a", 0, 0, 0], ["Na", "4e", 0, 0, 0.1763], ["Na", "8g", 0, 0.5, 0.0918], ["O", "4e", 0, 0, 0.0899], ["At", "2b", 0, 0, 0.5], ["At", "4e", 0, 0, 0.3074]]}}, "notes_on_the_results": {"notes": ["The relaxed crystal is itself among the listed phases, one built by analogy with a form of Na₇O₂I₃.", "No moments survive from a start with parallel spins.", "The band gap is direct, at Γ."]}, "run_times": {"relaxation_and_ground_state": ["The learned potential PET-MAD, first guess at the structure, which DFT may not use (12 atoms): 18 s on 4 vCPUs (Intel Xeon).", "Our DFT code, r²SCAN single point, 3 runs (12 atoms): from 3 s (25 k-points) to 26 s (49 k-points, spin-polarised) on 4 vCPUs (AMD EPYC), summing to 39 s.", "Our DFT code, r²SCAN relaxation (12 atoms, 49 k-points, 10 steps): 55 s on 4 vCPUs (AMD EPYC).", "Our DFT code, r²SCAN single point with band energies, 2 runs (12 atoms, 49 k-points): 7 s (bands at 3 k-points) and 14 s (bands at 49 k-points) on 4 vCPUs (AMD EPYC).", "Our DFT code, r²SCAN+SOC single point with band energies, 2 runs (12 atoms, 25 k-points): 12 s (bands at 8 k-points) and 54 s (with a search for the band edges over many further k-points) on 16 vCPUs (AMD EPYC).", "Together these used 26 vCPU-minutes."]}}